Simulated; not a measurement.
{"formula": "Cs3RuF7", "space_group": "P4/mbm", "property": "orbital make-up of the electronic states", "method": {"name": "r²SCAN, with Löwdin's projections of the states", "program": "our DFT code", "known_error": "In our tests on 61 crystals, our DFT code and VASP agreed within 0.05 eV on a centre and 1 point on a share nine times in ten, but another choice of orbitals often changes a share by 10 to 60% of itself, and typically moves a centre by 0.1 eV, or by 0.3 for an early metal's d and 0.7 for a metal's p."}, "notes": ["Our DFT code projects the states on free atoms' orbitals, made orthogonal by Löwdin's method, and our own script averages over energy, so counts and shares are approximate.", "A shell's centre is the mean energy of the middle 80% of its filled states, over all its element's atoms, and its marks are the means around their 10% and 90% points. Its count includes its share of the bonds, so a formally empty shell has one too.", "What a shell has below the lowest energy that is counted, as in the 2s bands of N, O and F, is left out, so its count can be short.", "Energies are from the valence-band top, and states are counted down to −12 eV, or −17 for Cs 5p. A shell may have gaps between its marks, so its centre is a mean and needn't be a level. Weight in a distant band can pull a mark far out, and the centre too.", "The shares of the highest filled and the lowest empty state are means over any states that are degenerate with them. Those within 0.3 eV can differ, since a flatter band nearby can outweigh that state.", "The rest of the states lies in shells that aren't named, such as most elements' outer s, or in no orbital, as between the atoms. Most metals' empty p shells aren't projected on, so their neighbours' counts and shares take in part of that weight.", "The empty d shell of Cs isn't projected on, so the other atoms' shares take in part of that weight.", "These states are calculated without spin–orbit coupling, which would split Cs 5p.", "The remaining notes are on the crystal's structure and ground state.", "r²SCAN can choose the wrong magnetic order, or give one to a crystal that really has none."], "caution": "The crystal's structure or ground state is in some doubt; see the notes after the results.", "structure": {"cell": {"a": 8.484, "c": 6.255}, "sites": [["Cs", "2a", 0, 0, 0], ["Cs", "4h", 0.1892, 0.6892, 0.5], ["Ru", "2d", 0, 0.5, 0], ["F", "2b", 0, 0, 0.5], ["F", "4g", 0.162, 0.662, 0], ["F", "8k", 0.3866, 0.8866, 0.2159]], "relaxed_in": "r²SCAN", "starting_structure": "a calculated one from the Alexandria database"}, "values": {"filled_shells": {"Cs 5p": {"electrons_per_atom": 5.9, "centre_eV": -7.15, "lower_mark_eV": -7.7, "upper_mark_eV": -5.9}, "Ru 4d": {"electrons_per_atom": 5.6, "centre_eV": -4.09, "lower_mark_eV": -7.3, "upper_mark_eV": -0.3}, "F 2p": {"electrons_per_atom": 5.6, "centre_eV": -4.33, "lower_mark_eV": -6.7, "upper_mark_eV": -1.7}}, "shares_within_0.3_eV_of_the_valence_band_top_percent": {"Ru 4d": 70, "F 2p": 28, "the rest": 2}, "shares_within_0.3_eV_of_the_conduction_band_bottom_percent": {"Ru 4d": 75, "F 2p": 23, "the rest": 2}, "shares_of_the_highest_filled_state_percent": {"Ru 4d": 70, "F 2p": 29, "the rest": 2}, "shares_of_the_lowest_empty_state_percent": {"Ru 4d": 75, "F 2p": 22, "the rest": 3}, "other_spins_edge_below_the_valence_band_top_eV": 0.71, "other_spins_edge_above_the_conduction_band_bottom_eV": 1.97, "top_and_bottom_have_opposite_spins": false}, "ground_state": {"method": "r²SCAN", "program": "our DFT code", "energy_above_hull_meV_per_atom": 0, "magnetic_order": "ferromagnetic", "kind_of_order_is_decided_in_this_method": false}, "notes_on_the_results": {"notes": ["The highest energy at which Cs 5p holds most of the states is −6.74 eV, with no empty range between that and the next filled states.", "The remaining notes are on the crystal's structure and ground state.", "The magnetic order is undecided, since the lowest states are too close to rank with confidence.", "The gap depends on the order: in r²SCAN and on the same k-points, another state, with opposed spins and no net moment, has a gap that is 0.06 eV wider.", "Without a U, the gap in r²SCAN of a compound with moments on an open d shell can be several times too narrow.", "The ground state leaves out spin–orbit coupling, which is strong on Ru, and can change or remove the moments, and with them the order and any gap."]}, "run_times": {"this_property": ["Our DFT code, r²SCAN single point with density of states (22 atoms, 80 k-points, 441-point k-mesh for the density of states, spin-polarised): 53 s on 16 vCPUs (AMD EPYC)."]}}